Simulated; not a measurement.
{"formula": "K3Na2SnP3", "space_group": "Cmce", "property": "point defect", "of": {"defect": "Tm on Na's site", "site": ["Na", "8d", 0.2446, 0, 0]}, "method": {"name": "HSE06 supercell at one k-point, with the atoms held where r²SCAN+rVV10 left them after a search in PBEsol, and corrected for its size, with the 4f electrons of Tm held in the core, as many as Tm³⁺ has", "program": "VASP 6.6.1, with our DFT code for the band gap and the permittivities, and pydefect 0.10.1 for the correction", "known_error": "This sort of defect wasn't checked systematically, but donors' levels deeper than 0.1 eV were 0.3 eV from measured ones on average, and anion vacancies' 0.5 eV; any level at which the 4f shell of Tm gains or loses an electron is missing, and so is any charge that needs one."}, "notes": ["Charges from +2 to −2 were calculated, in a supercell of 72 atoms whose images lie 10.5 Å apart. There, at one mean-value k-point, away from Γ, VASP relaxed 18 defect structures with PBEsol, and then, with r²SCAN+rVV10, the best at each charge that the defect held. A relaxation stops, often at its first step in the second functional, once it is predicted to gain under 4 meV more in the first or 8 meV in the second, and that gain is counted. One that runs out of steps may have up to 50 meV left. The size correction (after Kumagai and Oba) uses a static permittivity of 8.6 to 13.2 by axis. Of two sites it is on the one that is lowest at a charge of +2, by 0.28 eV in PBEsol. Its other charges were started only there, and on another site its levels may differ.", "The 4f electrons of Tm are held in the core, so any band edge, level or trapping that they would bring is left out.", "Only the nearest neighbours are listed, so longer bonds may be left out.", "The remaining notes are on the crystal's structure and ground state.", "The gap in r²SCAN+rVV10 is typically 20 to 30% too narrow, by our tests."], "caution": "Some of these results are doubtful; see the notes after them.", "values": {"host_band_gap_eV": 1.82, "stable_charges": null, "transition_levels": [{"charges": "+2/+1", "above_valence_band_eV": null, "below_conduction_band_eV": null}, {"charges": "+1/0", "above_valence_band_eV": null, "below_conduction_band_eV": null}]}, "structure": {"cell": {"a": 19.827, "b": 6.617, "c": 14.904}, "sites": [["K", "8f", 0, 0.2359, 0.1802], ["K", "16g", 0.1673, 0.228, 0.8239], ["Na", "8d", 0.0808, 0, 0], ["Na", "8d", 0.2446, 0, 0], ["Sn", "8d", 0.4114, 0, 0], ["P", "8f", 0, 0.2043, 0.407], ["P", "16g", 0.1583, 0.2205, 0.604]], "relaxed_in": "r²SCAN+rVV10", "starting_structure": "a calculated one from the Materials Project"}, "ground_state": {"method": "r²SCAN+rVV10", "program": "our DFT code", "energy_above_hull_meV_per_atom": 0, "magnetic_order": "none"}, "notes_on_the_results": {"notes": ["VASP then ran HSE06 on five of the defect's structures and on the perfect cell, with the atoms held. Those are the states that were stable in r²SCAN or might become so, and the hybrid hasn't tested any other charge. The valence-band top is the perfect cell's highest level, moved by r²SCAN's step from its k-point to the true top, and the gap of 1.8 eV is HSE06's by our DFT code. These values leave out spin–orbit coupling, which hardly changes the ground state's gap.", "As the Fermi level rises through the gap, the defect's charge seems to go from +2 to +1, then 0. (+2/+1) isn't settled: at a charge of +1, the study in r²SCAN, with self-interaction taken out, traps its electron, and the hybrid binds it less than that study does, and by under 0.6 eV if at all, on a structure from that study. Whatever that state's energy, the charges +2 and 0 cross 1.39 eV above the valence-band top and 0.43 eV below the conduction-band bottom. (+1/0) isn't settled: at a charge of +1, the study in r²SCAN, with self-interaction taken out, traps its electron, and the hybrid binds it less than that study does, and by under 0.6 eV if at all, on a structure from that study. The charge of 0 may not be stable at all, since the state at a charge of +1 may lie lower. No negative state was found to be stable in the gap (though the crossing (0/−2) lies only 0.28 eV inside the conduction band).", "Counting from the valence-band top, the study from r²SCAN+rVV10's energies, in the same gap, has (+2/+1) at 0.86 eV; (+1/0) unsettled at 1.76 eV. That study's energy at a charge of +1 isn't plain r²SCAN's, whose self-interaction tends to spread a carrier. The trapped electron's energy is taken from its orbital, as calculated in the same structure without that carrier. Not all of that study's levels are settled.", "At a charge of +2, it has 4 P at 2.69 to 2.76 Å, 1 Sn at 3.33 Å and 3 Na at 3.39 to 3.44 Å, where Na had 4 P at 2.87 to 2.96 Å, 3 Na at 3.25 to 3.32 Å, 1 Sn at 3.31 Å and 2 K at 3.39 Å (of which 2 K are now 3.63 Å away). At a charge of 0, it has 4 P at 2.61 to 2.81 Å, 1 Sn at 3.32 Å, 3 Na at 3.39 to 3.45 Å and 1 K at 3.58 Å, where Na had 4 P at 2.87 to 2.96 Å, 3 Na at 3.25 to 3.32 Å, 1 Sn at 3.31 Å and 2 K at 3.39 Å (of which 1 K is now 3.70 Å away).", "With self-interaction taken out, the study in r²SCAN traps an electron 0.97 eV from the conduction-band bottom, at a charge of +1. Methods can differ by half an eV or more on such a carrier, even on one structure.", "These further numbers aren't settled. A state at a charge of +1 isn't counted, since a carrier is bound less than in r²SCAN with its self-interaction taken out. If it is counted, then by HSE06's own states, at +2, +1, 0 and −2, (+2/+1) lies 0.54 eV below the conduction-band bottom, and (+1/0) lies 0.32 eV below the conduction-band bottom.", "In r²SCAN another spin lay about as low at a charge of 0. The hybrid wasn't run with that spin, so such a charge may be more stable than it seems here."]}, "run_times": {"this_property": ["Our DFT code, r²SCAN single point (36 atoms, 12 k-points): 25 s on 4 vCPUs (AMD EPYC).", "Our DFT code, r²SCAN single point (36 atoms, 48 k-points): 17 s on 16 vCPUs (AMD EPYC).", "Our DFT code, r²SCAN single point with band energies, 3 runs (36 atoms): from 10 s (24 k-points, bands at 4 k-points) to 27 s (12 k-points, bands at 59 k-points) on 16 vCPUs (AMD EPYC), summing to 57 s.", "Our DFT code, HSE06 single point with band energies (36 atoms, 6 k-points, bands at 2 k-points): 2.8 min on 32 vCPUs (Intel Xeon).", "Our DFT code, r²SCAN DFPT Γ-point phonons, permittivity and Born charges with their ground state (36 atoms, 16 k-points, further k-points of its own for the field's response): 3.0 min on 16 vCPUs (AMD EPYC).", "pydefect, finite-size charge corrections, 27 runs: 2 to 8 s each on 4 vCPUs, summing to 69 s.", "Its runs, timed or not, include those on the perfect crystal, and the semilocal search for the defect's structures."]}}